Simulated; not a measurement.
{"material": "amorphous SiO₂/largely crystalline HfO₂ with an oxide layer of 75% Lu and 25% Be", "family": "dipole layers between amorphous silica and largely crystalline hafnia", "design": {"dopant": "Lu", "codopant": "Be", "share": 25}, "added_cations_1e14_per_cm2": {"Be": 1.81, "Lu": 5.44}, "method": "Learned potentials made this structure. NEP89 quenched the two films, and PET-MAD relaxed them, and then, with every mass set to 25 u, melted the middle of the stack at 5000 K, held it at 3200 K for 4.5 ps, cooled it to 1400 K in 9 ps and then to 100 K, and relaxed it. r²SCAN at 500 eV (PAW, Γ point, dipole correction) then relaxed it for up to 12 steps, towards 0.12 eV/Å. Atoms tagged 0 stayed where the potentials put them, and those tagged 2 moved as one body. The undoped stacks' and crystalline oxides' values were calculated beforehand in the DFT code, with the same PAW files. A threshold shift is the vacuum step of a blank, which is the same stack with a layer of HfO₂, less this stack's.", "check_against_measurements": "This method missed its check: for six elements, differences between mean shifts were 0.32 V off, where 0.25 was allowed and predicting no change gives 0.44. That supports a large change's direction, and not its size. The other quantities are unchecked. No measured shift was compared for Be. No measured shift was compared for Lu.", "limits": "There is no silicon channel, gate metal or fixed charge, and the layer was put at the interface by hand. The potentials have no explicit long-range electrostatics. PET-MAD's energies favour large dipoles more than r²SCAN's do, so it probably exaggerates differences between layers. The slab's free faces can set its gap. The melt's height is fixed by an assumed volume for each oxide, which the added thickness mostly repeats.", "note": "This is one small glass. Its step scatters from glass to glass by 0.6 to 1.2 V, depending on the layer, so only the mean of many is a prediction. A state's shares are as the DFT code divides it among the atoms, and another division would give other shares.", "zero_of_the_shifts": "The blank only adds HfO₂ to HfO₂, which should shift nothing, yet its vacuum step lies 0.26 ± 0.05 V from that of the stack with no layer, for an unknown cause. So the zero of these shifts is unsure by about that much, and those from the blank were mostly more negative than the measured ones. This layer's mean shift is negative from the blank and positive from the stack with no layer, so the calculation doesn't show which way it moves a threshold.", "threshold_shift_of_all_cells_V": {"mean": -0.246, "standard_error": 0.077, "cells": 128, "mean_from_the_stack_with_no_layer": 0.019}, "r2SCAN": {"vacuum_step_hafnia_less_silica_eV": -0.994, "slab_gap_eV": 3.981, "highest_filled_state_shares": {"O": 0.9, "Si": 0.0, "Hf": 0.01, "Lu": 0.07, "Be": 0.02}, "lowest_empty_state_shares": {"O": 0.4, "Si": 0.0, "Hf": 0.6, "Lu": 0.0, "Be": 0.0}, "threshold_shift_V": -0.933, "largest_force_left_eV_per_angstrom": 0.108, "dopants": {"Be": {"effective_coordination_number": 2.92, "oxygen_bond_angstrom": 1.552, "share_of_its_oxygens_on_Si": 0.5, "share_of_its_oxygens_on_Hf": 0.33}, "Lu": {"effective_coordination_number": 5.19, "oxygen_bond_angstrom": 2.21, "share_of_its_oxygens_on_Si": 0.41, "share_of_its_oxygens_on_Hf": 0.62}}, "Si_O_Si_bridges": 42, "oxygens_on_one_Si": 12, "O_O_bonds": 0}, "structure_from_the_learned_potentials": {"cell_angstrom": [10.5, 10.5, 28.0], "elements": "O O O O Si O O Si Si Si O O Si O O O O Si Si O O O O O Si Si O Si O O O O O Si Si Si O Si Si Si Si O O O O O O Si O O O O O O O O O O Si Si Si O O Si O O Si O O O Si O O O O O Hf O O Hf O O O O Hf O O O O O O O Hf O Hf O Hf O O Hf O O Hf Hf Hf Hf O Hf Hf O O Hf O O Hf O O O O O O Hf Hf O Hf O O O O O Hf Hf Hf O O Hf O Hf O O Hf O O O Lu O O Lu O O Be O Lu O O O O Lu Lu O Be O Lu", "tags": "1011010000011000100100010110010101111111100011011001010111101110100100012111122221221221111122111222111211122112121221212111211212122222122112221111111111111111111", "positions_angstrom": [[2.146, 9.65, 9.857], [8.428, 9.501, 7.269], [1.394, 2.592, 9.299], [9.143, 5.152, 12.453], [6.46, 1.243, 5.792], [9.34, 8.052, 11.702], [7.334, 5.438, 5.509], [0.918, 10.482, 6.306], [5.293, 10.36, 8.037], [8.407, 6.592, 5.968], [3.147, 2.494, 5.875], [7.701, 3.779, 10.66], [7.913, 7.96, 11.006], [2.041, 4.934, 5.846], [6.105, 4.55, 7.759], [6.341, 0.931, 7.385], [4.768, 10.451, 9.632], [0.314, 2.493, 8.119], [7.405, 8.448, 7.964], [2.383, 0.485, 15.224], [0.814, 1.424, 7.029], [8.409, 8.034, 5.137], [5.873, 8.886, 7.576], [4.818, 5.238, 10.024], [0.693, 5.272, 6.713], [3.379, 10.434, 10.565], [10.321, 9.613, 14.138], [3.574, 0.929, 5.921], [9.287, 2.164, 8.512], [5.469, 2.773, 9.503], [3.861, 0.274, 7.396], [4.004, 9.798, 11.957], [2.281, 0.068, 5.408], [0.718, 9.325, 9.108], [1.814, 5.058, 11.907], [8.522, 5.16, 10.969], [1.05, 5.697, 13.143], [0.54, 6.295, 9.455], [9.21, 1.177, 9.851], [9.509, 0.524, 14.139], [3.989, 8.421, 12.93], [7.872, 6.982, 7.46], [10.147, 10.115, 5.358], [5.003, 0.852, 5.122], [6.877, 8.632, 12.079], [0.251, 7.869, 9.547], [0.218, 3.897, 7.378], [6.66, 2.537, 10.61], [2.619, 1.313, 11.117], [9.927, 5.966, 5.942], [1.153, 6.205, 7.941], [7.48, 6.394, 10.794], [7.592, 0.254, 5.132], [1.692, 5.865, 10.512], [3.555, 4.084, 7.886], [7.636, 1.213, 10.289], [4.254, 7.189, 11.874], [5.85, 2.136, 11.965], [1.268, 2.209, 10.862], [6.264, 4.364, 6.127], [4.703, 5.636, 11.622], [9.97, 10.296, 9.479], [9.72, 5.404, 9.829], [4.898, 4.13, 8.8], [10.231, 1.677, 11.046], [6.743, 2.852, 5.678], [3.355, 4.049, 6.26], [1.175, 3.542, 11.778], [0.94, 9.397, 7.51], [4.732, 4.597, 5.572], [8.635, 9.6, 5.66], [7.596, 8.636, 9.555], [4.544, 9.466, 21.062], [5.908, 1.907, 17.281], [8.035, 8.996, 17.002], [3.298, 4.226, 19.216], [7.181, 5.441, 15.329], [7.312, 0.72, 22.822], [2.014, 9.464, 20.856], [0.772, 2.466, 22.444], [7.312, 7.722, 22.834], [5.966, 7.588, 19.009], [7.312, 4.215, 22.828], [4.869, 4.22, 22.87], [1.897, 9.31, 18.592], [4.869, 7.714, 22.873], [4.548, 2.468, 21.057], [0.316, 7.465, 15.45], [7.972, 0.713, 19.176], [2.661, 2.86, 14.056], [0.563, 9.609, 17.182], [0.21, 1.677, 14.004], [6.017, 2.467, 22.451], [9.791, 9.466, 21.065], [4.626, 7.752, 17.54], [8.019, 3.737, 14.601], [4.54, 4.278, 17.271], [4.87, 0.719, 22.873], [7.263, 5.975, 20.873], [6.016, 9.466, 22.454], [3.381, 5.966, 17.22], [8.456, 5.766, 16.963], [7.159, 2.545, 18.77], [0.767, 5.967, 22.447], [2.03, 2.559, 18.681], [1.487, 9.143, 15.308], [5.922, 6.234, 16.822], [3.429, 7.717, 21.342], [6.012, 5.968, 22.454], [8.477, 4.241, 19.24], [5.953, 4.302, 18.68], [8.676, 7.718, 21.355], [3.321, 7.784, 19.184], [7.262, 9.468, 20.869], [2.072, 5.992, 18.799], [4.546, 5.969, 21.054], [10.124, 4.22, 22.875], [0.07, 4.413, 15.685], [2.066, 7.72, 22.82], [2.828, 0.659, 19.005], [9.792, 5.97, 21.061], [7.247, 5.996, 18.695], [7.161, 9.366, 18.632], [0.804, 4.523, 18.681], [3.432, 4.218, 21.339], [3.323, 2.672, 17.111], [5.538, 4.032, 15.459], [2.019, 2.469, 20.856], [0.808, 7.521, 18.69], [2.066, 4.214, 22.813], [9.904, 3.892, 17.39], [3.434, 0.717, 21.339], [8.68, 4.219, 21.354], [10.125, 0.718, 22.873], [9.795, 2.47, 21.061], [0.771, 9.464, 22.446], [8.488, 7.638, 19.21], [8.682, 0.718, 21.351], [2.065, 0.715, 22.81], [8.169, 2.928, 17.126], [7.184, 2.121, 15.552], [2.016, 5.973, 20.86], [10.123, 7.715, 22.878], [7.268, 2.473, 20.867], [10.294, 3.804, 13.768], [5.299, 8.615, 13.914], [8.664, 0.86, 15.497], [9.914, 7.171, 13.489], [0.374, 2.185, 17.786], [5.722, 5.09, 12.732], [6.627, 7.905, 13.445], [8.291, 0.613, 13.064], [6.295, 0.168, 12.78], [3.389, 4.732, 12.109], [3.04, 8.974, 16.871], [7.657, 7.014, 14.206], [5.539, 1.242, 14.603], [4.596, 3.272, 13.543], [9.705, 7.836, 17.218], [2.653, 8.358, 13.797], [1.809, 1.694, 14.459], [5.415, 9.647, 17.552], [4.189, 0.685, 16.477]]}, "structure_after_r2SCAN": {"cell_angstrom": [10.5, 10.5, 28.0], "elements": "O O O O Si O O Si Si Si O O Si O O O O Si Si O O O O O Si Si O Si O O O O O Si Si Si O Si Si Si Si O O O O O O Si O O O O O O O O O O Si Si Si O O Si O O Si O O O Si O O O O O Hf O O Hf O O O O Hf O O O O O O O Hf O Hf O Hf O O Hf O O Hf Hf Hf Hf O Hf Hf O O Hf O O Hf O O O O O O Hf Hf O Hf O O O O O Hf Hf Hf O O Hf O Hf O O Hf O O O Lu O O Lu O O Be O Lu O O O O Lu Lu O Be O Lu", "tags": "1011010000011000100100010110010101111111100011011001010111101110100100012111122221221221111122111222111211122112121221212111211212122222122112221111111111111111111", "positions_angstrom": [[2.153, 9.604, 9.828], [8.428, 9.501, 7.269], [1.412, 2.542, 9.281], [9.075, 5.042, 12.348], [6.46, 1.243, 5.792], [9.288, 7.948, 11.583], [7.334, 5.438, 5.509], [0.918, 10.482, 6.306], [5.293, 10.36, 8.037], [8.407, 6.592, 5.968], [3.147, 2.494, 5.875], [7.68, 3.717, 10.516], [7.848, 7.866, 10.95], [2.041, 4.934, 5.846], [6.105, 4.55, 7.759], [6.341, 0.931, 7.385], [4.78, 10.43, 9.637], [0.314, 2.493, 8.119], [7.405, 8.448, 7.964], [2.321, 0.241, 15.013], [0.814, 1.424, 7.029], [8.409, 8.034, 5.137], [5.873, 8.886, 7.576], [4.858, 5.143, 10.08], [0.693, 5.272, 6.713], [3.376, 10.372, 10.544], [10.273, 9.404, 13.898], [3.574, 0.929, 5.921], [9.287, 2.164, 8.512], [5.44, 2.712, 9.396], [3.861, 0.274, 7.396], [3.997, 9.693, 11.913], [2.281, 0.068, 5.408], [0.715, 9.29, 9.1], [1.815, 4.982, 11.876], [8.49, 5.095, 10.856], [0.993, 5.579, 13.079], [0.545, 6.266, 9.45], [9.202, 1.135, 9.814], [9.472, 0.319, 13.935], [3.962, 8.298, 12.868], [7.872, 6.982, 7.46], [10.147, 10.115, 5.358], [5.003, 0.852, 5.122], [6.811, 8.504, 12.033], [0.273, 7.838, 9.553], [0.218, 3.897, 7.378], [6.644, 2.48, 10.48], [2.629, 1.248, 11.1], [9.927, 5.966, 5.942], [1.153, 6.205, 7.941], [7.417, 6.306, 10.688], [7.592, 0.254, 5.132], [1.703, 5.794, 10.483], [3.555, 4.084, 7.886], [7.608, 1.146, 10.189], [4.286, 7.101, 11.797], [5.834, 2.089, 11.829], [1.272, 2.133, 10.832], [6.264, 4.364, 6.127], [4.728, 5.55, 11.671], [9.964, 10.257, 9.457], [9.713, 5.37, 9.763], [4.898, 4.13, 8.8], [10.222, 1.638, 11.01], [6.743, 2.852, 5.678], [3.355, 4.049, 6.26], [1.187, 3.47, 11.722], [0.94, 9.397, 7.51], [4.732, 4.597, 5.572], [8.635, 9.6, 5.66], [7.56, 8.632, 9.547], [4.473, 9.102, 20.773], [5.911, 1.493, 17.012], [7.971, 8.683, 16.728], [3.254, 3.885, 18.916], [7.032, 5.171, 14.961], [7.242, 0.356, 22.533], [1.944, 9.1, 20.567], [0.702, 2.102, 22.155], [7.242, 7.358, 22.545], [5.89, 7.216, 18.701], [7.241, 3.851, 22.539], [4.798, 3.856, 22.582], [1.841, 8.965, 18.349], [4.798, 7.35, 22.584], [4.477, 2.104, 20.768], [0.27, 7.234, 15.255], [7.926, 0.35, 18.908], [2.589, 2.654, 13.942], [0.475, 9.32, 16.999], [0.161, 1.485, 13.851], [5.947, 2.103, 22.162], [9.72, 9.102, 20.776], [4.547, 7.407, 17.25], [8.009, 3.478, 14.386], [4.451, 3.966, 17.028], [4.8, 0.355, 22.584], [7.193, 5.611, 20.584], [5.945, 9.102, 22.165], [3.276, 5.625, 16.931], [8.339, 5.444, 16.656], [7.112, 2.179, 18.485], [0.696, 5.603, 22.158], [1.985, 2.201, 18.389], [1.402, 8.919, 15.134], [5.801, 5.895, 16.494], [3.359, 7.352, 21.053], [5.941, 5.603, 22.165], [8.424, 3.901, 18.956], [5.908, 3.946, 18.375], [8.606, 7.354, 21.066], [3.254, 7.41, 18.902], [7.191, 9.104, 20.58], [1.978, 5.64, 18.514], [4.476, 5.605, 20.765], [10.054, 3.856, 22.586], [0.087, 4.197, 15.535], [1.995, 7.356, 22.531], [2.767, 0.308, 18.76], [9.722, 5.606, 20.772], [7.175, 5.636, 18.393], [7.083, 9.018, 18.349], [0.746, 4.127, 18.505], [3.362, 3.854, 21.05], [3.327, 2.3, 16.863], [5.505, 3.647, 15.256], [1.948, 2.105, 20.567], [0.738, 7.167, 18.426], [1.995, 3.85, 22.524], [9.858, 3.571, 17.176], [3.364, 0.353, 21.05], [8.61, 3.855, 21.065], [10.055, 0.354, 22.584], [9.724, 2.106, 20.772], [0.7, 9.1, 22.157], [8.408, 7.283, 18.926], [8.612, 0.354, 21.062], [1.995, 0.351, 22.521], [8.153, 2.57, 16.876], [7.164, 1.832, 15.306], [1.946, 5.609, 20.571], [10.053, 7.351, 22.589], [7.197, 2.108, 20.578], [10.244, 3.631, 13.628], [5.226, 8.444, 13.899], [8.622, 0.544, 15.302], [9.821, 7.026, 13.362], [0.368, 1.864, 17.416], [5.712, 5.027, 12.844], [6.585, 7.817, 13.426], [8.264, 0.518, 12.856], [6.267, 0.067, 12.528], [3.394, 4.656, 12.114], [2.956, 8.656, 16.613], [7.619, 6.869, 14.068], [5.477, 0.988, 14.338], [4.501, 3.025, 13.421], [9.619, 7.491, 16.994], [2.576, 8.158, 13.62], [1.738, 1.478, 14.322], [5.336, 9.289, 17.294], [4.183, 0.34, 16.186]]}, "run_times": ["melt and quench of 2 cells with the learned potential PET-MAD, 64 runs (163 atoms): 2,660 to 5,688 s each on 4 vCPUs (AMD EPYC, Intel Xeon).", "r²SCAN relaxation, 128 runs (163 atoms): 134 to 571 s each on 16 vCPUs (AMD EPYC, Intel Xeon).", "HSE06 single point, 4 runs (163 atoms): 427 to 854 s each on 16 vCPUs (AMD EPYC, Intel Xeon)."]}